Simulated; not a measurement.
{"material": "amorphous Mg₀.₇Si₀.₃O₁.₃ on Si", "family": "amorphous insulators on silicon, germanium and other cubic channels", "design": {"channel": "Si", "host": "Mg", "guest": "Si", "share": 0.3, "nitrogen": 0}, "what": "one periodic stack of amorphous Mg₀.₇Si₀.₃O₁.₃ and Si(001), with two interfaces", "formula": "Mg42O94Si106", "method": "A stack is periodic, with two abrupt interfaces on Si(001), and has no native oxide, interlayer, hydrogen or fixed charge. The insulator has just enough extra anions to take the electrons of the faces' cut bonds. The insulator was melted and quenched between the faces by the learned potential PET-MAD, with every mass set to 25 u, under restraints that keep the channel whole, its back bonds free of anions, the anions apart and the film unpolarised. Then r²SCAN relaxed it for up to about eight steps at one k-point, with the channel's inner planes held, and lined up the two sides by the potentials at their atoms. The insulator's edges are medians over 6 cells of the glass alone, which PET-MAD quenched and r²SCAN relaxed. They are from PBE0 with 1/ε∞ of exact exchange, in one snapshot of PET-MAD's zero-point and 300 K vibrations. The channel's edges are HSE06's at r²SCAN's lattice, with the valence edge raised as spin–orbit coupling raises r²SCAN's. The code is our DFT code, but for the channel's lattice and spin–orbit shift and the glass's ε∞, which are VASP's.", "check_against_measurements": {"summary": "This method failed its check, against internal photoemission from one group on 12 channels and photoemission from seven groups on silicon. Between channels, a change in the insulator's conduction edge over the channel's valence edge was 0.68 eV off (root mean square), where 0.5 was allowed and predicting no change gives 0.70. A change of insulator was 0.69 eV off for electrons, against 0.64, and 0.87 for holes, against 0.92. Without silica, both were about twice as far off as predicting no change. Against internal photoemission, the conduction edges of insulators other than silica lay 0.5 eV too low on silicon, on average, and 0.5 eV too high on germanium. Barriers for holes were 0.7 eV too high on average, and Al₂O₃'s and HfO₂'s on silicon 0.9 to 2.3 eV too high. Nine of the alloy channels weren't compared, SiGe among them. The channel's gap, which the barrier for electrons subtracts, is unchecked, as are the density, the permittivity and the bonds.", "properties": {}}, "caveats": ["The potential feels no long-range field, and it sets where the ions near the interface end up, and so the interface's dipole. Melting eight pairs again in r²SCAN moved their mean barriers by up to 0.7 eV, and the standard errors leave that out.", "A stack has a gap if r²SCAN gives it over 0.3 eV at its one k-point. The others are averaged in, and the mean is unsound if they are the majority.", "By our own rule, a cell is partly crystallised if its cations' strongest Bragg peak is over half a perfect crystal's. Glassy ones have 0.15 to 0.4 of it, and some lie between.", "The hybrid's gaps of these glasses can miss those of real films by about 2 eV either way. Silica's is 9.9 eV against a measured 8.9 (Afanas'ev and Stesmans, 2000)."], "against_photoemission": "This very pair wasn't compared. In the check's MgO on Si, the insulator's conduction edge over the channel's valence edge is 0.80 eV below one group's measured value, and the barrier for holes is 0.31 eV above what follows from that group's gap of the insulator. This design may miss by another amount.", "this_stack": {"electron_barrier_ev": 1.719, "hole_barrier_ev": 4.189, "r2scan_gap_at_one_k_point_ev": 1.309}, "mean_of_all_stacks": {"electron_barrier_ev": 1.453, "hole_barrier_ev": 4.456, "percent_with_a_gap": 90.0}, "partly_crystallised": false, "strongest_bragg_peak_of_the_cations": 0.142, "mean_atom_of_the_channel_faces": {"bonds_to_insulator_anions": 2.0, "bonds_to_insulator_cations": 0.125, "bonds_along_the_face": 0.0, "share_with_under_four_bonds": 0.0}, "largest_force_left_ev_angstrom": 0.159, "quench_ps": 13.8, "structure_from_learned_potential": {"lattice_angstrom": [[10.88, 0.0, 0.0], [0.0, 10.88, 0.0], [0.0, 0.0, 31.168]], "sites_fractional": [["Si", 0.0278, 0.0167, 0.4358], ["Si", 0.2321, 0.24, 0.443], ["Si", 0.0116, 0.5189, 0.4408], ["Si", 0.2359, 0.7218, 0.4375], ["Si", 0.5259, 0.0217, 0.4337], ["Si", 0.7517, 0.2228, 0.433], ["Si", 0.5407, 0.5035, 0.4317], ["Si", 0.7334, 0.7247, 0.4358], ["Si", 0.1232, 0.3759, 0.3971], ["Si", 0.3744, 0.1324, 0.3961], ["Si", 0.1339, 0.8705, 0.3941], ["Si", 0.3791, 0.612, 0.3953], ["Si", 0.6452, 0.3681, 0.3887], ["Si", 0.8871, 0.1161, 0.39], ["Si", 0.6266, 0.8708, 0.3932], ["Si", 0.8801, 0.6258, 0.3926], ["Si", 0.0031, 0.254, 0.3495], ["Si", 0.2547, 0.0022, 0.3506], ["Si", 0.0024, 0.7536, 0.3495], ["Si", 0.2486, 0.4962, 0.3506], ["Si", 0.5007, 0.251, 0.3496], ["Si", 0.7512, 0.9961, 0.3488], ["Si", 0.4968, 0.747, 0.3505], ["Si", 0.7586, 0.5031, 0.3473], ["Si", 0.125, 0.125, 0.3054], ["Si", 0.375, 0.375, 0.3054], ["Si", 0.125, 0.625, 0.3054], ["Si", 0.375, 0.875, 0.3054], ["Si", 0.625, 0.125, 0.3054], ["Si", 0.875, 0.375, 0.3054], ["Si", 0.625, 0.625, 0.3054], ["Si", 0.875, 0.875, 0.3054], ["Si", 0.0, 0.0, 0.2618], ["Si", 0.25, 0.25, 0.2618], ["Si", 0.0, 0.5, 0.2618], ["Si", 0.25, 0.75, 0.2618], ["Si", 0.5, 0.0, 0.2618], ["Si", 0.75, 0.25, 0.2618], ["Si", 0.5, 0.5, 0.2618], ["Si", 0.75, 0.75, 0.2618], ["Si", 0.125, 0.375, 0.2182], ["Si", 0.375, 0.125, 0.2182], ["Si", 0.125, 0.875, 0.2182], ["Si", 0.375, 0.625, 0.2182], ["Si", 0.625, 0.375, 0.2182], ["Si", 0.875, 0.125, 0.2182], ["Si", 0.625, 0.875, 0.2182], ["Si", 0.875, 0.625, 0.2182], ["Si", 0.0, 0.25, 0.1745], ["Si", 0.25, 0.0, 0.1745], ["Si", 0.0, 0.75, 0.1745], ["Si", 0.25, 0.5, 0.1745], ["Si", 0.5, 0.25, 0.1745], ["Si", 0.75, 0.0, 0.1745], ["Si", 0.5, 0.75, 0.1745], ["Si", 0.75, 0.5, 0.1745], ["Si", 0.125, 0.125, 0.1309], ["Si", 0.375, 0.375, 0.1309], ["Si", 0.125, 0.625, 0.1309], ["Si", 0.375, 0.875, 0.1309], ["Si", 0.625, 0.125, 0.1309], ["Si", 0.875, 0.375, 0.1309], ["Si", 0.625, 0.625, 0.1309], ["Si", 0.875, 0.875, 0.1309], ["Si", 0.001, 0.003, 0.0879], ["Si", 0.2416, 0.2538, 0.0851], ["Si", 0.9937, 0.5046, 0.0843], ["Si", 0.2478, 0.7524, 0.0858], ["Si", 0.4937, 0.0093, 0.087], ["Si", 0.7409, 0.2548, 0.0872], ["Si", 0.4949, 0.5103, 0.0866], ["Si", 0.7496, 0.7461, 0.0857], ["Si", 0.1145, 0.3786, 0.039], ["Si", 0.367, 0.1312, 0.0403], ["Si", 0.1226, 0.8803, 0.0425], ["Si", 0.3778, 0.6379, 0.0393], ["Si", 0.6145, 0.3842, 0.0432], ["Si", 0.871, 0.128, 0.0468], ["Si", 0.6221, 0.8811, 0.047], ["Si", 0.867, 0.6233, 0.0361], ["Si", 0.9627, 0.2622, 0.9979], ["Si", 0.2665, 0.9826, 0.9961], ["Si", 0.9738, 0.7826, 0.9982], ["Si", 0.2553, 0.5008, 0.9986], ["Si", 0.4608, 0.2924, 0.0004], ["Si", 0.7641, 0.9843, 0.0049], ["Si", 0.4945, 0.7896, 0.9965], ["Si", 0.7521, 0.4717, 0.9925], ["Mg", 0.2207, 0.1095, 0.7136], ["Si", 0.5801, 0.3952, 0.521], ["O", 0.1257, 0.3256, 0.9045], ["O", 0.694, 0.7533, 0.7712], ["O", 0.109, 0.3428, 0.65], ["O", 0.6832, 0.2281, 0.8944], ["Mg", 0.4994, 0.3349, 0.6721], ["O", 0.286, 0.9419, 0.7103], ["O", 0.2619, 0.6931, 0.791], ["Mg", 0.6447, 0.2762, 0.5956], ["O", 0.2658, 0.292, 0.4893], ["O", 0.9763, 0.1818, 0.9539], ["O", 0.3494, 0.4403, 0.6566], ["O", 0.8175, 0.0107, 0.8841], ["O", 0.0464, 0.7697, 0.8671], ["O", 0.4649, 0.8285, 0.6701], ["Mg", 0.7119, 0.8753, 0.914], ["Mg", 0.4603, 0.6395, 0.673], ["O", 0.4978, 0.5869, 0.785], ["O", 0.1569, 0.6289, 0.6322], ["Mg", 0.9259, 0.5271, 0.7628], ["Mg", 0.0284, 0.3437, 0.7086], ["O", 0.6522, 0.4992, 0.854], ["Si", 0.0426, 0.4248, 0.8784], ["O", 0.8579, 0.8775, 0.9849], ["O", 0.5207, 0.2601, 0.9553], ["O", 0.2643, 0.7927, 0.8977], ["O", 0.3939, 0.9671, 0.8257], ["Si", 0.8878, 0.2744, 0.8063], ["Mg", 0.5875, 0.3836, 0.903], ["Mg", 0.8193, 0.1516, 0.9248], ["O", 0.796, 0.7531, 0.4819], ["O", 0.5214, 0.4135, 0.4732], ["Mg", 0.8888, 0.3305, 0.5246], ["Si", 0.7162, 0.6504, 0.7347], ["O", 0.5012, 0.2468, 0.8147], ["Mg", 0.4322, 0.821, 0.9107], ["Mg", 0.6419, 0.0662, 0.6721], ["O", 0.381, 0.8871, 0.9805], ["O", 0.4741, 0.4444, 0.5533], ["O", 0.7389, 0.5146, 0.7545], ["O", 0.6931, 0.4985, 0.9457], ["O", 0.8554, 0.6914, 0.7142], ["O", 0.5043, 0.9093, 0.5698], ["O", 0.5411, 0.9813, 0.8924], ["O", 0.8503, 0.3822, 0.6796], ["Mg", 0.7533, 0.3162, 0.7303], ["O", 0.9576, 0.5181, 0.9054], ["O", 0.0543, 0.0251, 0.8779], ["O", 0.1216, 0.624, 0.4556], ["Si", 0.2572, 0.3283, 0.6435], ["O", 0.972, 0.6981, 0.544], ["Si", 0.2606, 0.6369, 0.5953], ["O", 0.2334, 0.7812, 0.5728], ["Si", 0.9298, 0.0145, 0.8503], ["Si", 0.9508, 0.7977, 0.6972], ["Si", 0.5299, 0.9341, 0.8423], ["O", 0.5049, 0.9869, 0.4838], ["Si", 0.9189, 0.0843, 0.6971], ["O", 0.3027, 0.3801, 0.8015], ["Mg", 0.1958, 0.8413, 0.7513], ["Si", 0.2827, 0.0573, 0.8099], ["O", 0.1506, 0.5158, 0.8594], ["O", 0.2327, 0.9954, 0.5327], ["O", 0.3094, 0.2117, 0.6728], ["Mg", 0.1764, 0.5971, 0.696], ["Mg", 0.191, 0.512, 0.7961], ["O", 0.9422, 0.4791, 0.4851], ["O", 0.442, 0.8134, 0.7548], ["Mg", 0.76, 0.9189, 0.7769], ["O", 0.5719, 0.3112, 0.7277], ["Mg", 0.5747, 0.1194, 0.9283], ["Mg", 0.5717, 0.5676, 0.5841], ["O", 0.3147, 0.1283, 0.7659], ["O", 0.4043, 0.6553, 0.6101], ["O", 0.9278, 0.3335, 0.7611], ["Si", 0.3938, 0.6721, 0.7645], ["Mg", 0.5986, 0.4202, 0.7948], ["Mg", 0.3022, 0.3802, 0.5432], ["O", 0.6999, 0.4821, 0.5317], ["Si", 0.4308, 0.9053, 0.713], ["O", 0.5472, 0.1807, 0.6347], ["O", 0.7992, 0.2383, 0.4815], ["O", 0.663, 0.73, 0.587], ["Mg", 0.6548, 0.1702, 0.8377], ["Mg", 0.4871, 0.174, 0.755], ["Si", 0.648, 0.8805, 0.5819], ["Mg", 0.9896, 0.2447, 0.6109], ["O", 0.8447, 0.5687, 0.6225], ["O", 0.2302, 0.5497, 0.5548], ["Mg", 0.3795, 0.9017, 0.5148], ["Si", 0.3682, 0.2936, 0.8353], ["O", 0.2707, 0.9795, 0.6147], ["Mg", 0.7476, 0.7149, 0.6448], ["Mg", 0.8995, 0.8596, 0.52], ["Si", 0.1827, 0.9307, 0.5762], ["Mg", 0.2134, 0.8009, 0.8398], ["O", 0.902, 0.8921, 0.8184], ["O", 0.281, 0.7708, 0.4841], ["O", 0.9091, 0.9349, 0.7153], ["O", 0.0137, 0.2286, 0.5498], ["O", 0.0349, 0.9381, 0.5751], ["Mg", 0.121, 0.8901, 0.9166], ["Si", 0.9174, 0.7497, 0.8424], ["Mg", 0.625, 0.6604, 0.826], ["O", 0.9807, 0.9772, 0.4832], ["Mg", 0.142, 0.6747, 0.5189], ["O", 0.2789, 0.1677, 0.8464], ["Mg", 0.7843, 0.5552, 0.894], ["O", 0.9225, 0.7993, 0.6451], ["Si", 0.794, 0.4334, 0.635], ["O", 0.1782, 0.9518, 0.8015], ["O", 0.7474, 0.9487, 0.5485], ["Mg", 0.8329, 0.602, 0.5164], ["O", 0.6385, 0.4378, 0.6308], ["O", 0.0426, 0.1494, 0.7146], ["O", 0.5317, 0.7891, 0.8524], ["O", 0.9141, 0.1274, 0.8153], ["O", 0.6287, 0.6186, 0.4464], ["O", 0.6054, 0.2514, 0.535], ["O", 0.7072, 0.0377, 0.96], ["O", 0.4089, 0.358, 0.8805], ["O", 0.215, 0.5501, 0.9517], ["Mg", 0.0921, 0.1049, 0.5173], ["Mg", 0.9901, 0.6643, 0.6064], ["Mg", 0.1083, 0.6443, 0.9116], ["O", 0.6355, 0.6519, 0.6907], ["O", 0.3514, 0.3887, 0.9828], ["O", 0.9285, 0.0944, 0.6448], ["O", 0.7008, 0.931, 0.6289], ["O", 0.0434, 0.763, 0.9535], ["Mg", 0.6573, 0.0938, 0.5088], ["O", 0.9549, 0.3523, 0.8438], ["O", 0.7824, 0.1309, 0.711], ["O", 0.1276, 0.1271, 0.4519], ["Mg", 0.8861, 0.9553, 0.611], ["O", 0.5664, 0.7744, 0.9506], ["O", 0.8255, 0.3297, 0.5972], ["Mg", 0.2749, 0.424, 0.9122], ["O", 0.5241, 0.0217, 0.7178], ["O", 0.9287, 0.6451, 0.8074], ["Mg", 0.3741, 0.1304, 0.6191], ["O", 0.0929, 0.4978, 0.7386], ["O", 0.2023, 0.0267, 0.9517], ["O", 0.3422, 0.6254, 0.7182], ["O", 0.2868, 0.2774, 0.5948], ["Mg", 0.1214, 0.1537, 0.9159], ["O", 0.0864, 0.7608, 0.7109], ["O", 0.8539, 0.3608, 0.9853], ["O", 0.74, 0.2838, 0.8004], ["O", 0.633, 0.0008, 0.8122], ["O", 0.6395, 0.1213, 0.4431], ["Mg", 0.3955, 0.8456, 0.615], ["O", 0.7948, 0.7352, 0.8738]]}, "structure_after_r2scan": {"lattice_angstrom": [[10.88, 0.0, 0.0], [0.0, 10.88, 0.0], [0.0, 0.0, 31.168]], "sites_fractional": [["Si", 0.0282, 0.0156, 0.4362], ["Si", 0.2315, 0.2388, 0.4432], ["Si", 0.0122, 0.5184, 0.4403], ["Si", 0.2362, 0.7206, 0.4379], ["Si", 0.5265, 0.021, 0.4339], ["Si", 0.7522, 0.2219, 0.4329], ["Si", 0.5409, 0.503, 0.4326], ["Si", 0.7324, 0.7234, 0.4364], ["Si", 0.1231, 0.3745, 0.3972], ["Si", 0.3742, 0.1317, 0.3968], ["Si", 0.1345, 0.8697, 0.3946], ["Si", 0.3791, 0.6106, 0.3961], ["Si", 0.6444, 0.3683, 0.3892], ["Si", 0.8875, 0.1149, 0.3902], ["Si", 0.6264, 0.8699, 0.3936], ["Si", 0.879, 0.6254, 0.393], ["Si", 0.0028, 0.253, 0.3493], ["Si", 0.2545, 0.002, 0.3506], ["Si", 0.0023, 0.7531, 0.3496], ["Si", 0.2482, 0.496, 0.3506], ["Si", 0.5006, 0.2506, 0.3497], ["Si", 0.7506, 0.9956, 0.3488], ["Si", 0.4967, 0.7461, 0.3506], ["Si", 0.7578, 0.5025, 0.3473], ["Si", 0.125, 0.125, 0.3054], ["Si", 0.375, 0.375, 0.3054], ["Si", 0.125, 0.625, 0.3054], ["Si", 0.375, 0.875, 0.3054], ["Si", 0.625, 0.125, 0.3054], ["Si", 0.875, 0.375, 0.3054], ["Si", 0.625, 0.625, 0.3054], ["Si", 0.875, 0.875, 0.3054], ["Si", 0.0, 0.0, 0.2618], ["Si", 0.25, 0.25, 0.2618], ["Si", 0.0, 0.5, 0.2618], ["Si", 0.25, 0.75, 0.2618], ["Si", 0.5, 0.0, 0.2618], ["Si", 0.75, 0.25, 0.2618], ["Si", 0.5, 0.5, 0.2618], ["Si", 0.75, 0.75, 0.2618], ["Si", 0.125, 0.375, 0.2182], ["Si", 0.375, 0.125, 0.2182], ["Si", 0.125, 0.875, 0.2182], ["Si", 0.375, 0.625, 0.2182], ["Si", 0.625, 0.375, 0.2182], ["Si", 0.875, 0.125, 0.2182], ["Si", 0.625, 0.875, 0.2182], ["Si", 0.875, 0.625, 0.2182], ["Si", 0.0, 0.25, 0.1745], ["Si", 0.25, 0.0, 0.1745], ["Si", 0.0, 0.75, 0.1745], ["Si", 0.25, 0.5, 0.1745], ["Si", 0.5, 0.25, 0.1745], ["Si", 0.75, 0.0, 0.1745], ["Si", 0.5, 0.75, 0.1745], ["Si", 0.75, 0.5, 0.1745], ["Si", 0.125, 0.125, 0.1309], ["Si", 0.375, 0.375, 0.1309], ["Si", 0.125, 0.625, 0.1309], ["Si", 0.375, 0.875, 0.1309], ["Si", 0.625, 0.125, 0.1309], ["Si", 0.875, 0.375, 0.1309], ["Si", 0.625, 0.625, 0.1309], ["Si", 0.875, 0.875, 0.1309], ["Si", 0.0011, 0.0027, 0.0886], ["Si", 0.2423, 0.2536, 0.0856], ["Si", 0.9942, 0.5031, 0.0844], ["Si", 0.2485, 0.7516, 0.0862], ["Si", 0.4939, 0.0083, 0.0878], ["Si", 0.742, 0.2541, 0.0879], ["Si", 0.4952, 0.5092, 0.0869], ["Si", 0.7503, 0.7454, 0.0863], ["Si", 0.1152, 0.3765, 0.0392], ["Si", 0.3682, 0.13, 0.0415], ["Si", 0.1229, 0.8801, 0.0437], ["Si", 0.3773, 0.6362, 0.0396], ["Si", 0.6158, 0.3817, 0.0443], ["Si", 0.8709, 0.1266, 0.0477], ["Si", 0.6216, 0.8792, 0.0483], ["Si", 0.8665, 0.6219, 0.0367], ["Si", 0.9627, 0.2601, 0.9992], ["Si", 0.2674, 0.982, 0.9982], ["Si", 0.9741, 0.7823, 0.0005], ["Si", 0.2582, 0.4961, 0.9993], ["Si", 0.465, 0.2881, 0.0017], ["Si", 0.7631, 0.9829, 0.0067], ["Si", 0.4938, 0.7879, 0.9981], ["Si", 0.7522, 0.4692, 0.9939], ["Mg", 0.215, 0.1045, 0.7134], ["Si", 0.5804, 0.3937, 0.5221], ["O", 0.1237, 0.3228, 0.9055], ["O", 0.6956, 0.7511, 0.7715], ["O", 0.1085, 0.3386, 0.6513], ["O", 0.6818, 0.22, 0.8943], ["Mg", 0.5035, 0.3376, 0.672], ["O", 0.281, 0.9379, 0.7118], ["O", 0.2612, 0.6852, 0.7924], ["Mg", 0.6475, 0.2735, 0.5966], ["O", 0.2661, 0.2915, 0.4894], ["O", 0.9754, 0.1794, 0.9552], ["O", 0.3487, 0.4369, 0.658], ["O", 0.8253, 0.0021, 0.8881], ["O", 0.0444, 0.7631, 0.8698], ["O", 0.4619, 0.8276, 0.6713], ["Mg", 0.7163, 0.8723, 0.9167], ["Mg", 0.4583, 0.6395, 0.6737], ["O", 0.4979, 0.5838, 0.7849], ["O", 0.1564, 0.6249, 0.633], ["Mg", 0.924, 0.5234, 0.7634], ["Mg", 0.0256, 0.3397, 0.7096], ["O", 0.6492, 0.495, 0.8548], ["Si", 0.0389, 0.4211, 0.8799], ["O", 0.8578, 0.8765, 0.9869], ["O", 0.523, 0.255, 0.9562], ["O", 0.2663, 0.7884, 0.899], ["O", 0.4092, 0.9801, 0.8233], ["Si", 0.8857, 0.2704, 0.8079], ["Mg", 0.5876, 0.3766, 0.9042], ["Mg", 0.8177, 0.1474, 0.9262], ["O", 0.7949, 0.7517, 0.4828], ["O", 0.5226, 0.4137, 0.4746], ["Mg", 0.8988, 0.3267, 0.5218], ["Si", 0.7151, 0.6478, 0.735], ["O", 0.499, 0.2429, 0.8144], ["Mg", 0.436, 0.812, 0.9094], ["Mg", 0.6378, 0.0621, 0.6734], ["O", 0.3815, 0.8864, 0.9837], ["O", 0.4744, 0.4399, 0.5551], ["O", 0.7379, 0.513, 0.7556], ["O", 0.6929, 0.4933, 0.9468], ["O", 0.8538, 0.688, 0.7136], ["O", 0.5055, 0.9077, 0.5713], ["O", 0.5464, 0.9706, 0.893], ["O", 0.8496, 0.3812, 0.6822], ["Mg", 0.7515, 0.3112, 0.7317], ["O", 0.9547, 0.5144, 0.9073], ["O", 0.0593, 0.0219, 0.8787], ["O", 0.1212, 0.6233, 0.4559], ["Si", 0.2571, 0.3248, 0.6447], ["O", 0.972, 0.6954, 0.5446], ["Si", 0.26, 0.6342, 0.596], ["O", 0.2329, 0.779, 0.5743], ["Si", 0.9324, 0.0099, 0.8526], ["Si", 0.9498, 0.7947, 0.6973], ["Si", 0.5361, 0.9292, 0.8419], ["O", 0.5073, 0.9861, 0.4844], ["Si", 0.9151, 0.0801, 0.6973], ["O", 0.3026, 0.3789, 0.8033], ["Mg", 0.1953, 0.8355, 0.753], ["Si", 0.2849, 0.0541, 0.8105], ["O", 0.1478, 0.5123, 0.8608], ["O", 0.2354, 0.9928, 0.5338], ["O", 0.3079, 0.2075, 0.6739], ["Mg", 0.1748, 0.5922, 0.6965], ["Mg", 0.1876, 0.5068, 0.7966], ["O", 0.9447, 0.4778, 0.4854], ["O", 0.438, 0.8109, 0.756], ["Mg", 0.7686, 0.9139, 0.7772], ["O", 0.5697, 0.3121, 0.7288], ["Mg", 0.572, 0.1124, 0.9286], ["Mg", 0.5742, 0.5641, 0.5846], ["O", 0.3038, 0.1292, 0.7664], ["O", 0.4033, 0.6527, 0.6111], ["O", 0.9286, 0.3293, 0.7631], ["Si", 0.3924, 0.6687, 0.7652], ["Mg", 0.5954, 0.4168, 0.7944], ["Mg", 0.3023, 0.3773, 0.5436], ["O", 0.6985, 0.4824, 0.5338], ["Si", 0.4262, 0.9037, 0.7143], ["O", 0.5478, 0.1795, 0.6358], ["O", 0.7996, 0.2363, 0.4818], ["O", 0.6631, 0.7273, 0.5888], ["Mg", 0.6524, 0.1659, 0.8369], ["Mg", 0.4744, 0.1779, 0.7535], ["Si", 0.6483, 0.8777, 0.5838], ["Mg", 0.9912, 0.2401, 0.6113], ["O", 0.8465, 0.5655, 0.6244], ["O", 0.2297, 0.5475, 0.5555], ["Mg", 0.3807, 0.9003, 0.5146], ["Si", 0.3678, 0.2892, 0.8361], ["O", 0.2705, 0.9781, 0.6161], ["Mg", 0.7484, 0.7115, 0.6461], ["Mg", 0.8996, 0.8561, 0.52], ["Si", 0.184, 0.9291, 0.5772], ["Mg", 0.2097, 0.7886, 0.8418], ["O", 0.9061, 0.888, 0.8203], ["O", 0.2806, 0.7684, 0.4851], ["O", 0.9053, 0.9305, 0.7163], ["O", 0.0157, 0.2248, 0.5503], ["O", 0.0364, 0.9394, 0.5757], ["Mg", 0.1255, 0.8877, 0.9183], ["Si", 0.9171, 0.7454, 0.8438], ["Mg", 0.6252, 0.656, 0.8257], ["O", 0.9802, 0.9749, 0.4836], ["Mg", 0.1421, 0.6721, 0.5191], ["O", 0.279, 0.1642, 0.8475], ["Mg", 0.781, 0.5511, 0.8947], ["O", 0.9231, 0.7976, 0.6453], ["Si", 0.7956, 0.4304, 0.6369], ["O", 0.1872, 0.9413, 0.8047], ["O", 0.7512, 0.9449, 0.5514], ["Mg", 0.8325, 0.5993, 0.5163], ["O", 0.6402, 0.4351, 0.6326], ["O", 0.0376, 0.1448, 0.7157], ["O", 0.5247, 0.7834, 0.8503], ["O", 0.9107, 0.1239, 0.8183], ["O", 0.6278, 0.6182, 0.4484], ["O", 0.6075, 0.25, 0.5361], ["O", 0.705, 0.0352, 0.9617], ["O", 0.4085, 0.3527, 0.8815], ["O", 0.2171, 0.5448, 0.9522], ["Mg", 0.0919, 0.0982, 0.518], ["Mg", 0.9902, 0.661, 0.6067], ["Mg", 0.1021, 0.6395, 0.9148], ["O", 0.6329, 0.6492, 0.6914], ["O", 0.3563, 0.3856, 0.986], ["O", 0.9262, 0.0902, 0.6453], ["O", 0.6991, 0.9276, 0.6311], ["O", 0.0448, 0.7625, 0.9558], ["Mg", 0.6591, 0.0949, 0.5083], ["O", 0.9493, 0.349, 0.846], ["O", 0.7793, 0.127, 0.7118], ["O", 0.1268, 0.1263, 0.4531], ["Mg", 0.8841, 0.9532, 0.6102], ["O", 0.5647, 0.7697, 0.9521], ["O", 0.8274, 0.3255, 0.6001], ["Mg", 0.2707, 0.4272, 0.9088], ["O", 0.5169, 0.0221, 0.719], ["O", 0.9291, 0.6414, 0.8085], ["Mg", 0.3751, 0.129, 0.6198], ["O", 0.0912, 0.4937, 0.7394], ["O", 0.2047, 0.0254, 0.9533], ["O", 0.34, 0.6239, 0.7189], ["O", 0.2869, 0.2752, 0.5959], ["Mg", 0.1215, 0.1507, 0.9176], ["O", 0.0842, 0.7571, 0.7122], ["O", 0.8547, 0.3594, 0.9869], ["O", 0.7383, 0.281, 0.8009], ["O", 0.647, 0.9921, 0.8147], ["O", 0.6396, 0.1213, 0.4434], ["Mg", 0.3948, 0.843, 0.6157], ["O", 0.7934, 0.7308, 0.8746]]}, "definitions": "The barrier for holes is the channel's valence edge less the insulator's, and that for electrons is the insulator's conduction edge less the channel's. By our own rule, the glass's valence edge passes over one filled level for every 20 anions, which in oxides usually puts it 0.2 to 0.7 eV under the highest, and with nitrogen can put it further. Its conduction edge passes over up to as many empty levels that are spread over fewer than ten atoms.", "run_times": ["r²SCAN and HSE06 on the channel's crystal in our DFT code (8 atoms): 26 s on 16 vCPUs (Intel Xeon).", "melt, quench and vibrations of the glass with PET-MAD, 6 runs (124 atoms): 2,793 to 3,827 s each on 4 vCPUs (AMD EPYC).", "r²SCAN relaxation of the glass in our DFT code, 6 runs (124 atoms): 147 to 289 s each on 16 vCPUs (AMD EPYC, Intel Xeon).", "levels of the glass in our DFT code, once with HSE06 and twice with dielectric-dependent PBE0, 6 runs (124 atoms): 283 to 440 s each on 16 vCPUs (AMD EPYC, Intel Xeon).", "melt and quench of the insulator on the channel with PET-MAD, 10 runs (242 atoms): 721 to 1,336 s each on 16 vCPUs (AMD EPYC, Intel Xeon).", "r²SCAN relaxation of the stack in our DFT code, 10 runs (242 atoms): 90 to 285 s each on 16 vCPUs (AMD EPYC, Intel Xeon)."]}